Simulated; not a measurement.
{"formula": "Cs3InO3", "space_group": "P2_1/c", "property": "phonon spectrum", "method": {"name": "harmonic phonons by finite displacements in r²SCAN+rVV10", "program": "Our DFT code for the forces and phonopy 4.13 for the interpolation, with our own scripts for the force constants and sums", "known_error": "In our tests of r²SCAN on insulators without moments, the highest optical frequency at Γ, without any longitudinal shift, was typically 1.3% from the measured one (91 crystals) and the entropy at 298 K 1.2% (62), with nine in ten within about 6 and 4%, but one soft polar mode was 30% too low."}, "notes": ["The force constants are from frozen waves at 8 distinct wavevectors, on a superlattice that is at least 14 Å across.", "The LO–TO splitting is from Born charges and ε∞ found by perturbation theory in our DFT code with r²SCAN.", "The optical frequencies at Γ are without the shift of the longitudinal modes.", "The sums over the modes are given whether or not the crystal survives to each temperature, and leave out anharmonicity and thermal expansion.", "An instability between the calculated wavevectors could be missed, as could a weak one to a uniform strain.", "The Debye temperature is that of a Debye spectrum with the same mean frequency, and can lie far from the usual one, which rests on the sound waves.", "The dispersion's lines are in the reciprocal axes of the conventional cell, and run from Γ up to the wave that doubles the primitive cell. A point with * is interpolated, which is least sure for the lowest branches, and can make a real mode imaginary. At ζ = 0 the longitudinal modes have their shift for that direction.", "Wavevectors q are in the reciprocal axes of the conventional cell.", "The remaining notes are on the crystal's structure and ground state.", "The gap in r²SCAN+rVV10 is typically 20 to 30% too narrow, by our tests."], "structure": {"cell": {"a": 8.149, "b": 7.226, "c": 11.713, "beta": 95.13}, "sites": [["Cs", "4e", 0.045, 0.1184, 0.1558], ["Cs", "4e", 0.3524, 0.1709, 0.9294], ["Cs", "4e", 0.3751, 0.6789, 0.8063], ["In", "4e", 0.1565, 0.5833, 0.0676], ["O", "4e", 0.0991, 0.0528, 0.4077], ["O", "4e", 0.2497, 0.6596, 0.5412], ["O", "4e", 0.2901, 0.0617, 0.6928]], "relaxed_in": "r²SCAN+rVV10", "starting_structure": "a calculated one from the Materials Project"}, "values": {"has_imaginary_modes": false, "highest_frequency_cm-1": 578, "optical_frequencies_at_gamma_cm-1": [36, 39, 39, 43, 43, 45, 46, 47, 48, 52, 52, 55, 55, 56, 62, 63, 65, 66, 66, 69, 76, 77, 78, 80, 81, 82, 82, 84, 85, 89, 89, 93, 95, 96, 97, 99, 100, 104, 105, 109, 110, 110, 112, 128, 134, 140, 144, 156, 162, 164, 167, 168, 171, 185, 188, 189, 194, 199, 199, 218, 230, 232, 246, 247, 261, 409, 409, 410, 413, 452, 460, 481, 487, 519, 519, 529, 534, 557, 560, 568, 570], "highest_longitudinal_frequency_at_gamma_cm-1": 577, "frequencies_at_zone_boundary_cm-1": {"q = (1/2, 0, 0)": [14, 30, 34, 36, 36, 37, 40, 41, 45, 45, 48, 51, 51, 52, 56, 58, 59, 62, 66, 67, 68, 69, 71, 72, 74, 74, 75, 75, 76, 81, 84, 85, 86, 87, 91, 92, 96, 97, 99, 104, 104, 106, 110, 113, 116, 118, 133, 136, 137, 137, 146, 152, 159, 160, 160, 176, 177, 180, 192, 199, 206, 216, 229, 231, 248, 248, 265, 267, 408, 410, 416, 420, 457, 482, 490, 493, 519, 519, 528, 534, 556, 564, 569, 575], "q = (0, 0, 1/2)": [22, 22, 26, 26, 39, 39, 42, 42, 46, 46, 49, 49, 51, 51, 55, 55, 58, 58, 64, 64, 67, 67, 71, 71, 73, 73, 75, 75, 80, 80, 84, 84, 92, 92, 94, 94, 97, 97, 102, 102, 109, 109, 110, 110, 118, 118, 133, 133, 143, 143, 153, 153, 166, 166, 174, 174, 191, 191, 193, 193, 203, 203, 231, 231, 241, 241, 262, 262, 409, 409, 417, 417, 464, 464, 484, 484, 524, 524, 535, 535, 562, 562, 569, 569], "q = (1/2, 0, 1/2)": [24, 24, 29, 29, 36, 36, 41, 41, 45, 45, 48, 48, 56, 56, 58, 58, 61, 61, 67, 67, 68, 68, 73, 73, 73, 73, 78, 78, 80, 80, 83, 83, 86, 86, 88, 88, 91, 91, 103, 103, 106, 106, 116, 116, 117, 117, 131, 131, 139, 139, 148, 148, 160, 160, 168, 168, 181, 181, 193, 193, 216, 216, 228, 228, 249, 249, 263, 263, 407, 407, 425, 425, 466, 466, 488, 488, 525, 525, 530, 530, 557, 557, 574, 574], "q = (0, 1/2, 0)": [30, 30, 34, 34, 43, 43, 46, 46, 48, 48, 51, 51, 53, 53, 56, 56, 59, 59, 65, 65, 68, 68, 72, 72, 74, 74, 75, 75, 82, 82, 82, 82, 86, 86, 94, 94, 95, 95, 102, 102, 106, 106, 110, 110, 117, 117, 125, 125, 136, 136, 160, 160, 165, 165, 181, 181, 183, 183, 193, 193, 202, 202, 223, 223, 243, 243, 274, 274, 407, 407, 412, 412, 454, 454, 485, 485, 522, 522, 548, 548, 558, 558, 572, 572], "q = (1/2, 1/2, 0)": [32, 32, 37, 37, 43, 43, 46, 46, 48, 48, 52, 52, 52, 52, 56, 56, 62, 62, 64, 64, 65, 65, 68, 68, 73, 73, 77, 77, 82, 82, 84, 84, 88, 88, 90, 90, 97, 97, 98, 98, 104, 104, 110, 110, 112, 112, 124, 124, 137, 137, 153, 153, 158, 158, 173, 173, 180, 180, 192, 192, 210, 210, 225, 225, 252, 252, 275, 275, 408, 408, 416, 416, 455, 455, 489, 489, 522, 522, 541, 541, 557, 557, 575, 575], "q = (1/2, 1/2, 1/2)": [32, 32, 38, 38, 42, 42, 46, 46, 48, 48, 51, 51, 53, 53, 58, 58, 59, 59, 62, 62, 65, 65, 71, 71, 73, 73, 78, 78, 79, 79, 85, 85, 86, 86, 91, 91, 96, 96, 100, 100, 106, 106, 109, 109, 110, 110, 127, 127, 134, 134, 156, 156, 157, 157, 171, 171, 181, 181, 191, 191, 214, 214, 224, 224, 252, 252, 272, 272, 407, 407, 417, 417, 455, 455, 488, 488, 528, 528, 533, 533, 558, 558, 575, 575], "q = (0, 1/2, 1/2)": [34, 34, 35, 35, 41, 41, 43, 43, 48, 48, 48, 48, 55, 55, 55, 55, 62, 62, 64, 64, 69, 69, 71, 71, 73, 73, 79, 79, 80, 80, 82, 82, 85, 85, 90, 90, 101, 101, 102, 102, 109, 109, 109, 109, 113, 113, 126, 126, 135, 135, 160, 160, 168, 168, 174, 174, 189, 189, 195, 195, 206, 206, 214, 214, 248, 248, 271, 271, 407, 407, 412, 412, 454, 454, 485, 485, 527, 527, 540, 540, 561, 561, 572, 572]}, "dispersion_cm-1": {"(ζ, 0, 0)": {"ζ = 0": [0, 0, 0, 36, 39, 39, 43, 43, 45, 46, 47, 48, 52, 52, 55, 55, 56, 63, 63, 65, 66, 66, 69, 76, 77, 79, 80, 81, 82, 84, 84, 85, 89, 89, 93, 95, 96, 97, 100, 101, 105, 106, 109, 110, 112, 112, 128, 134, 140, 145, 156, 162, 164, 167, 168, 171, 187, 188, 189, 194, 199, 218, 230, 232, 240, 246, 259, 261, 409, 409, 413, 416, 460, 481, 487, 494, 519, 519, 529, 534, 557, 568, 570, 570], "ζ = 1/4*": [11, 18, 30, 33, 36, 40, 40, 42, 45, 46, 47, 48, 50, 51, 52, 57, 61, 63, 64, 66, 66, 68, 69, 74, 75, 78, 78, 79, 80, 82, 84, 85, 88, 89, 90, 92, 94, 98, 102, 103, 105, 107, 108, 111, 114, 115, 130, 135, 139, 141, 153, 157, 160, 162, 164, 172, 181, 184, 190, 201, 206, 213, 226, 235, 244, 247, 262, 264, 408, 409, 416, 418, 458, 482, 489, 493, 519, 519, 529, 534, 556, 566, 569, 574], "ζ = 1/2": [14, 30, 34, 36, 36, 37, 40, 41, 45, 45, 48, 51, 51, 52, 56, 58, 59, 62, 66, 67, 68, 69, 71, 72, 74, 74, 75, 75, 76, 81, 84, 85, 86, 87, 91, 92, 96, 97, 99, 104, 104, 106, 110, 113, 116, 118, 133, 136, 137, 137, 146, 152, 159, 160, 160, 176, 177, 180, 192, 199, 206, 216, 229, 231, 248, 248, 265, 267, 408, 410, 416, 420, 457, 482, 490, 493, 519, 519, 528, 534, 556, 564, 569, 575]}, "(0, ζ, 0)": {"ζ = 0": [0, 0, 0, 36, 39, 39, 43, 43, 46, 47, 48, 48, 52, 52, 55, 55, 56, 62, 63, 65, 66, 66, 69, 76, 78, 78, 80, 81, 82, 82, 85, 85, 89, 89, 93, 96, 96, 97, 99, 100, 104, 105, 109, 109, 110, 128, 129, 134, 144, 148, 156, 163, 164, 167, 168, 171, 185, 188, 189, 199, 199, 201, 218, 232, 242, 246, 247, 289, 409, 409, 410, 416, 452, 469, 481, 487, 519, 519, 534, 555, 560, 568, 568, 570], "ζ = 1/4*": [14, 19, 31, 38, 40, 43, 43, 45, 46, 47, 48, 50, 52, 52, 54, 55, 58, 62, 62, 67, 68, 68, 69, 71, 73, 76, 78, 80, 81, 83, 84, 87, 88, 88, 90, 94, 94, 96, 99, 104, 105, 105, 109, 110, 113, 124, 128, 129, 141, 142, 157, 161, 168, 169, 171, 173, 184, 184, 188, 199, 201, 203, 217, 233, 234, 249, 259, 285, 408, 408, 411, 414, 452, 463, 483, 487, 520, 521, 538, 555, 560, 561, 570, 572], "ζ = 1/2": [30, 30, 34, 34, 43, 43, 46, 46, 48, 48, 51, 51, 53, 53, 56, 56, 59, 59, 65, 65, 68, 68, 72, 72, 74, 74, 75, 75, 82, 82, 82, 82, 86, 86, 94, 94, 95, 95, 102, 102, 106, 106, 110, 110, 117, 117, 125, 125, 136, 136, 160, 160, 165, 165, 181, 181, 183, 183, 193, 193, 202, 202, 223, 223, 243, 243, 274, 274, 407, 407, 412, 412, 454, 454, 485, 485, 522, 522, 548, 548, 558, 558, 572, 572]}, "(0, 0, ζ)": {"ζ = 0": [0, 0, 0, 36, 39, 39, 43, 43, 45, 46, 47, 48, 52, 52, 55, 55, 56, 63, 63, 65, 66, 66, 69, 76, 77, 78, 80, 81, 82, 83, 84, 85, 89, 89, 93, 95, 96, 97, 99, 100, 105, 107, 109, 110, 112, 126, 128, 134, 140, 144, 156, 162, 164, 167, 168, 171, 188, 189, 194, 194, 199, 218, 230, 230, 232, 246, 261, 262, 409, 409, 413, 421, 460, 469, 481, 487, 519, 529, 534, 537, 557, 568, 568, 570], "ζ = 1/4*": [12, 13, 23, 32, 36, 40, 41, 43, 46, 47, 47, 48, 51, 53, 54, 54, 60, 61, 61, 66, 68, 69, 69, 72, 74, 75, 76, 77, 81, 82, 82, 86, 90, 91, 92, 95, 96, 99, 101, 101, 107, 108, 109, 110, 113, 124, 130, 133, 141, 145, 153, 159, 164, 167, 172, 173, 188, 190, 193, 196, 197, 212, 230, 231, 235, 245, 261, 262, 409, 409, 414, 420, 461, 468, 482, 486, 520, 528, 534, 536, 558, 566, 568, 570], "ζ = 1/2": [22, 22, 26, 26, 39, 39, 42, 42, 46, 46, 49, 49, 51, 51, 55, 55, 58, 58, 64, 64, 67, 67, 71, 71, 73, 73, 75, 75, 80, 80, 84, 84, 92, 92, 94, 94, 97, 97, 102, 102, 109, 109, 110, 110, 118, 118, 133, 133, 143, 143, 153, 153, 166, 166, 174, 174, 191, 191, 193, 193, 203, 203, 231, 231, 241, 241, 262, 262, 409, 409, 417, 417, 464, 464, 484, 484, 524, 524, 535, 535, 562, 562, 569, 569]}}, "density_of_states": {"bin_width_cm-1": 40, "percent_of_modes": [6, 28, 21, 8, 9, 5, 5, 0, 0, 0, 5, 2, 3, 6, 3]}, "mean_frequency_cm-1": 183, "mean_frequency_by_element_cm-1": {"Cs": 70, "In": 159, "O": 304}, "debye_temperature_of_the_mean_frequency_K": 351, "widest_gap_cm-1": 116, "branch_groups": [{"branches": 68, "range_cm-1": [0, 289], "kinetic_energy_percent": {"Cs": 53, "O": 31, "In": 16}}, {"branches": 4, "range_cm-1": [405, 441], "kinetic_energy_percent": {"O": 92}}, {"branches": 4, "range_cm-1": [452, 494], "kinetic_energy_percent": {"O": 90, "In": 10}}, {"branches": 8, "range_cm-1": [519, 578], "kinetic_energy_percent": {"O": 92}}], "zero_point_energy_meV_per_atom": 34.0, "vibrational_free_energy_meV_per_atom": {"50 K": 33, "100 K": 26, "200 K": 1, "298 K": -34, "600 K": -183, "1000 K": -439}, "vibrational_entropy_J_per_K_mol_atoms": {"50 K": 7.5, "100 K": 16.9, "200 K": 29.9, "298 K": 38.5, "600 K": 55.0, "1000 K": 67.6}, "isochoric_heat_capacity_J_per_K_mol_atoms": {"50 K": 10.7, "100 K": 16.3, "200 K": 20.8, "298 K": 22.6, "600 K": 24.3, "1000 K": 24.7}, "isochoric_specific_heat_at_298_K_J_per_g_K": 0.282, "mean_on_site_force_constant_N_per_m": {"Cs": 45, "In": 284, "O": 114}, "rms_displacement_along_one_axis_at_298_K_Å": {"Cs": 0.142, "In": 0.111, "O": 0.152}, "rms_displacement_along_one_axis_at_0_K_Å": {"Cs": 0.047, "In": 0.039, "O": 0.073}, "rms_displacement_by_axis_at_298_K_Å": {"Cs": {"a": 0.14, "b": 0.148, "c": 0.139}, "In": {"a": 0.113, "b": 0.118, "c": 0.103}, "O": {"a": 0.149, "b": 0.159, "c": 0.15}}}, "ground_state": {"method": "r²SCAN+rVV10", "program": "our DFT code", "energy_above_hull_meV_per_atom": 0, "magnetic_order": "none"}, "notes_on_the_results": {"notes": ["The zone's boundary is listed only where a wave doubles the cell. The softest mode there has 70% of its kinetic energy on Cs and 21% on In, and moves the atoms mostly along b.", "The remaining notes are on the crystal's structure and ground state.", "An estimate puts this formula's other structure higher. It rests on a stored DFT result in ABINIT's r²SCAN, shifted by a fit to the scale of our DFT code's r²SCAN+rVV10. Only the shift depends on a structure that a learned potential relaxed."]}, "run_times": {"this_property": ["Our DFT code, r²SCAN+rVV10 single point, 190 runs: from 11 s (28 atoms, 32 k-points) to 1.9 min (56 atoms, 16 k-points) on 16 vCPUs, summing to 1.9 h.", "Our DFT code, r²SCAN DFPT permittivity and Born charges with their ground state (28 atoms, 24 k-points, further k-points of its own for the field's response): 57 s on 16 vCPUs (Intel Xeon).", "phonopy, phonon spectrum and thermal properties from given force constants (28 atoms): 6 s on 4 vCPUs (AMD EPYC).", "phonopy, phonon density of states from given force constants (28 atoms): 3 s on 4 vCPUs (AMD EPYC).", "phonopy, phonon dispersion from given force constants (28 atoms): 2 s on 4 vCPUs (AMD EPYC).", "Together these used 31 vCPU-hours."]}}